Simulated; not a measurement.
{"formula": "HgInPSe", "space_group": "R3m", "property": "lattice thermal conductivity", "of": {"temperature_K": 300}, "method": {"name": "the phonons' Boltzmann equation with three-phonon, four-phonon and isotope scattering, and wave-like tunnelling between branches, on forces from r²SCAN+rVV10", "program": "The DFT code, phono3py 4.13 and FourPhonon 1.3, with our own scripts for the force constants", "known_error": "In our test of r²SCAN near 300 K on 7 crystals with such strongly damped phonons, it was typically a factor of 1.4 from the measured value, and mostly too low."}, "notes": ["The crystal is taken as perfectly ordered, and any mixing of its elements on one kind of site, as in a solid solution, would usually lower the conductivity, and greatly if their masses differ widely.", "The conductivity is a mean over directions, for the perfect lattice as it is at 0 K, whether or not that survives to this temperature.", "The force constants were fitted to the forces in 150 randomly displaced supercells, without the long-range forces of Born charges, for which the crystal's gap in r²SCAN+rVV10 is too narrow.", "The strongest bonds set the cubic forces' share, which says little of a loosely held atom.", "The carriers' medians are weighted by the heat that each mode carries, and that of the free path needn't be the product of the other two. These medians follow whichever modes still carry the heat, so more scattering can raise them.", "Branches are counted from the lowest at each wavevector.", "The phonons' mesh has 3,249 wavevectors, and a listed mode's share of the heat is that of all its equivalent wavevectors together. The modes nearest Γ also stand for the longer waves that the mesh misses, so their shares, and those of the lowest frequencies, depend on the mesh. The four-phonon rates are sampled at random, so the lifetime and share of a mode that is scattered mostly that way can be far off.", "Tunnelling between branches is in the conductivity, and is left out of the shares of the heat and of the medians.", "The grains' walls are taken to scatter every phonon. The values by axis within one grain have the bulk crystal's tunnelling.", "Wavevectors q are in the reciprocal axes of the conventional cell.", "The values leave out spin–orbit coupling.", "The remaining notes are on the crystal's structure and ground state.", "The ground state's two gaps alone don't show whether spin–orbit coupling has inverted the bands."], "caution": "Some of these results are doubtful; see the notes after them.", "values": {"conductivity_W_per_m_K": 1.8, "conductivity_by_axis_W_per_m_K": {"a": 2.2, "b": 2.2, "c": 1.1}, "isotopically_pure_conductivity_W_per_m_K": 1.8, "conductivity_in_100_nm_grains_W_per_m_K": 1.5, "conductivity_by_axis_within_one_100_nm_grain_W_per_m_K": {"a": 1.8, "b": 1.8, "c": 0.85}, "frequency_below_which_heat_is_carried_in_100_nm_grains_cm-1": {"50%": 62, "90%": 103}, "percent_of_heat_by_the_lowest_three_branches_in_100_nm_grains": 31, "lattice_thermal_diffusivity_mm2_per_s": 1.3, "isochoric_heat_capacity_MJ_per_m3_K": 1.44, "heat_carriers": {"median_free_path_nm": 13, "median_speed_km_per_s": 1.7, "median_lifetime_ps": 6.9, "percent_of_heat_capacity_that_carries_half_the_heat": 4.3}, "frequency_below_which_heat_is_carried_cm-1": {"50%": 57, "90%": 91}, "percent_of_heat_by_frequency_cm-1": {"0 to 20": 14, "20 to 40": 16, "40 to 60": 23, "60 to 80": 30, "80 to 100": 8, "100 to 120": 2, "120 to 140": 3, "over 140": 4}, "percent_of_heat_by_branch": {"1": 8, "2": 15, "3": 14, "4": 36, "5": 19, "6": 4, "7 to 12": 4}, "modes_that_carry_the_most_heat": [{"branch": 1, "at": "q = (1/19, 0, 0)", "equivalent_wavevectors": 6, "frequency_cm-1": 8, "speed_km_per_s": 1.9, "lifetime_ps": 150, "percent_of_heat": 3.5}, {"branch": 2, "at": "q = (1/19, 0, 0)", "equivalent_wavevectors": 6, "frequency_cm-1": 9, "speed_km_per_s": 1.7, "lifetime_ps": 120, "percent_of_heat": 2.4}, {"branch": 3, "at": "q = (0, 0, 1/3)", "equivalent_wavevectors": 2, "frequency_cm-1": 22, "speed_km_per_s": 4.1, "lifetime_ps": 34, "percent_of_heat": 1.7}, {"branch": 3, "at": "q = (1/19, 0, 0)", "equivalent_wavevectors": 6, "frequency_cm-1": 17, "speed_km_per_s": 2.8, "lifetime_ps": 21, "percent_of_heat": 1.1}, {"branch": 5, "at": "q = (1/19, 1/19, 1/3)", "equivalent_wavevectors": 12, "frequency_cm-1": 47, "speed_km_per_s": 3.8, "lifetime_ps": 7.9, "percent_of_heat": 1.0}, {"branch": 2, "at": "q = (2/19, 0, 0)", "equivalent_wavevectors": 6, "frequency_cm-1": 16, "speed_km_per_s": 1.9, "lifetime_ps": 47, "percent_of_heat": 0.8}, {"branch": 1, "at": "q = (0, 0, 1/3)", "equivalent_wavevectors": 2, "frequency_cm-1": 8, "speed_km_per_s": 1.4, "lifetime_ps": 150, "percent_of_heat": 0.8}, {"branch": 2, "at": "q = (0, 0, 1/3)", "equivalent_wavevectors": 2, "frequency_cm-1": 8, "speed_km_per_s": 1.4, "lifetime_ps": 150, "percent_of_heat": 0.8}], "heat_capacity_weighted_anharmonic_linewidth_percent_of_frequency": 4.6, "cubic_forces_at_classical_thermal_displacements_percent_of_harmonic": 21, "four_phonon_percent_of_heat_carrying_phonons_scattering": 35, "tunnelling_percent_of_conductivity": 3}, "structure": {"cell": {"a": 4.213, "c": 21.064}, "sites": [["Hg", "3a", 0, 0, 0], ["In", "3a", 0, 0, 0.4868], ["P", "3a", 0, 0, 0.1171], ["Se", "3a", 0, 0, 0.6111]], "relaxed_in": "r²SCAN+rVV10", "starting_structure": "a calculated one, made by putting other elements into a structure from the Materials Project or the Crystallography Open Database and relaxing it with the learned potential PET-OMat"}, "ground_state": {"method": "r²SCAN+rVV10", "program": "dft", "energy_above_hull_meV_per_atom": 29, "magnetic_order": "none"}, "notes_on_the_results": {"notes": ["The conductivity would be 64% higher without four-phonon scattering, and 2% lower in the relaxation-time approximation.", "Our own correction for the longest sound waves, which phono3py's mesh samples poorly, gives 5% of the conductivity.", "Tunnelling isn't calculated again for the mean values without four-phonon scattering, with one isotope of each element and in grains, but is held at 0.06 W/(m K).", "By the fitted force constants, the lowest optical mode at Γ is 26 cm⁻¹, moving the atoms mostly perpendicular to c, with 51% of its kinetic energy on In, 34% on Hg and 12% on P; and the lowest mode of the waves that double the cell, at q = (0, 1/2, 1), is 16 cm⁻¹, moving the atoms mostly perpendicular to c, with 86% of its kinetic energy on Hg and 14% on Se. Under 40 cm⁻¹ the fit can be off by tens of cm⁻¹, and can hide a weak instability.", "At 300 K its phonons are strongly damped. Heat then also shifts their frequencies, which is left out, and can change the value by a third or more.", "A separate calculation of its harmonic spectrum, by frozen waves, found no imaginary mode at its own wavevectors.", "The remaining notes are on the crystal's structure and ground state.", "In r²SCAN+rVV10, a gap as narrow as this crystal's is often half the real one, or less."]}, "run_times": {"this_property": ["Drawing of randomly displaced supercells: 1 s on 4 vCPUs (AMD EPYC).", "r²SCAN+rVV10 single point, 150 runs: from 9 s (16 atoms, 36 k-points) to 45 s (32 atoms, 48 k-points) on 16 vCPUs, summing to 53 min.", "r²SCAN+rVV10 single point, 4 runs (16 atoms, 3×3×3 k-mesh): 21 to 24 s each on 4 vCPUs (AMD EPYC), summing to 91 s.", "phono3py and FourPhonon, phonon Boltzmann transport with three-phonon scattering and randomly sampled four-phonon processes, after a fit of force constants to given forces (4 atoms, 3,249 three-phonon q-points): 2.1 min on 16 vCPUs (AMD EPYC).", "Together these used 15 vCPU-hours."]}}